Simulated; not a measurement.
{"formula": "MgRh2CuB", "space_group": "P4/mmm", "property": "relaxed structure and formation energy", "method": {"name": "r²SCAN", "program": "dft", "known_error": "On alloys and other crystals with few anions or none in our tests, it missed measured formation enthalpies by 0.05 eV per atom and volumes by 1.5% on average. Its competing phases and elements may have used any of our builds. Put on one zero, their energies agreed within 0.13 meV per atom in nine of ten, but about one magnetic run in fifty ended in another state."}, "notes": ["A learned potential took the relaxation's first steps, and DFT finished it. No distortion of lower symmetry was looked for, except any that an order of spins or orbitals brings, so the crystal may be unstable against one.", "The hull is built from a list of measured and predicted phases of these elements, in the same method. Most of those were relaxed by a learned potential and then loosely by DFT, which in a few left the potential's cell as it was.", "In our tests the cohesive energies of 22 transition metals missed by 0.4 eV per atom on average, and a compound carries its elements' errors in proportion.", "The states at the Fermi level are averaged over about 0.1 eV.", "The formation energy is relative to hcp Mg, fcc Rh, fcc Cu and α-rhombohedral B.", "Our list of phases has no other structure of this formula, so none was compared."], "values": {"formation_energy_eV_per_atom": -0.374, "energy_above_hull_meV_per_atom": 93, "cohesive_energy_eV_per_atom": 4.91, "band_gap_eV": 0.0, "states_at_fermi_level_per_eV_per_atom": 0.08, "unenhanced_sommerfeld_coefficient_mJ_per_K2_per_mol_of_atoms": 0.2, "density_g_per_cm3": 7.78, "volume_Å3_per_atom": 13.0, "magnetic_order": "none", "dimensions_of_bonding": 3, "is_polar": false, "nearest_neighbours_Å": {"Cu–B": 1.95, "Rh–B": 2.04, "Mg–Rh": 2.82}, "neighbours": {"Mg": "8 Rh at 2.82 Å and 4 Cu at 2.89 Å [cuboctahedron]", "Rh": "2 B at 2.04 Å (180° apart), 4 Mg at 2.82 Å, 4 Cu at 2.82 Å and 4 Rh at 2.89 Å", "Cu": "2 B at 1.95 Å (180° apart), 8 Rh at 2.82 Å and 4 Mg at 2.89 Å", "B": "2 Cu at 1.95 Å and 4 Rh at 2.04 Å [BCu₂Rh₄ octahedron]"}, "shortest_distances_of_other_pairs_Å": {"Mg–Mg": 3.9, "Cu–Cu": 3.9}, "lowest_mixture_of_other_formulas": [{"formula": "Mg5Rh8B4", "space_group": "Cmmm", "share_of_atoms": 0.378, "formation_energy_eV_per_atom": -0.604, "structure_is_by_analogy": true}, {"formula": "Mg2Rh5B3", "space_group": "P4/mbm", "share_of_atoms": 0.222, "formation_energy_eV_per_atom": -0.557, "structure_is_by_analogy": true}, {"formula": "Mg2Rh5CuB2", "space_group": "P4/mbm", "share_of_atoms": 0.222, "formation_energy_eV_per_atom": -0.52, "structure_is_from": "Alexandria"}, {"formula": "Cu", "share_of_atoms": 0.178}], "energy_above_that_mixture_meV_per_atom": 93}, "structure": {"cell": {"a": 4.084, "c": 3.897}, "sites": [["Mg", "1a", 0, 0, 0], ["Rh", "2e", 0, 0.5, 0.5], ["Cu", "1c", 0.5, 0.5, 0], ["B", "1d", 0.5, 0.5, 0.5]], "relaxed_in": "r²SCAN", "before_relaxation": {"source": "a calculated one from the Alexandria database", "space_group": "P4/mmm", "cell": {"a": 4.121, "c": 3.942}, "sites": [["Mg", "1a", 0, 0, 0], ["Rh", "2e", 0, 0.5, 0.5], ["Cu", "1c", 0.5, 0.5, 0], ["B", "1d", 0.5, 0.5, 0.5]]}}, "notes_on_the_results": {"notes": ["No lower state came from starting with parallel spins.", "Its electrons could fill whole bands, but these overlap the next by at least 1.11 eV."]}, "run_times": {"relaxation_and_ground_state": ["The learned potential PET-MAD, first guess at the structure, which DFT may not use (5 atoms): 13 s on 4 vCPUs (Intel Xeon).", "r²SCAN single point, 5 runs (5 atoms): from 6 s (128 k-points, spin-polarised) to 12 s (490 k-points, spin-polarised, light settings) on 4 vCPUs (Intel Xeon), summing to 42 s.", "r²SCAN relaxation (5 atoms, 588 k-points, 6 steps): 18 s on 4 vCPUs (Intel Xeon).", "r²SCAN single point with band energies (5 atoms, 640 k-points, bands at 307 k-points): 14 s on 4 vCPUs (Intel Xeon).", "Together these used 5.8 vCPU-minutes."]}}